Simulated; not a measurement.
{"formula": "Ta2Ir2GaSb", "space_group": "I-42d", "property": "lattice thermal conductivity", "of": {"temperature_K": 300}, "method": {"name": "the phonons' Boltzmann equation with three-phonon, four-phonon and isotope scattering, and wave-like tunnelling between branches, on forces from r²SCAN", "program": "The DFT code, phono3py 4.13 and FourPhonon 1.3, with our own scripts for the force constants", "known_error": "In our test of r²SCAN near 300 K on 44 crystals that are bonded in three dimensions, it lay typically 13% above single crystals' measured values and 50% above polycrystals', and one in ten was off by a factor of 2."}, "notes": ["The conductivity is a mean over directions, for the perfect lattice as it is at 0 K, whether or not that survives to this temperature.", "The force constants were fitted to the forces in 118 randomly displaced supercells, with Born charges found by perturbation theory with r²SCAN.", "The strongest bonds set the cubic forces' share, which says little of a loosely held atom.", "The carriers' medians are weighted by the heat that each mode carries, and that of the free path needn't be the product of the other two. These medians follow whichever modes still carry the heat, so more scattering can raise them.", "Branches are counted from the lowest at each wavevector.", "The phonons' mesh has 810 wavevectors, and a listed mode's share of the heat is that of all its equivalent wavevectors together. The modes nearest Γ also stand for the longer waves that the mesh misses, so their shares, and those of the lowest frequencies, depend on the mesh.", "Tunnelling between branches is in the conductivity, and is left out of the shares of the heat and of the medians.", "The grains' walls are taken to scatter every phonon. The values by axis within one grain include tunnelling.", "The crystal is taken as perfectly ordered, and any mixing of its elements on one kind of site, as in a solid solution, would usually lower the conductivity, and greatly if their masses differ widely.", "Wavevectors q are in the reciprocal axes of the conventional cell.", "The values leave out spin–orbit coupling.", "The remaining notes are on the crystal's structure and ground state.", "In an intermetallic compound, boride, carbide or silicide of a transition metal, the gap in r²SCAN can be too wide as well as too narrow."], "structure": {"cell": {"a": 6.103, "c": 12.18}, "sites": [["Ta", "8c", 0, 0, 0.2446], ["Ir", "8d", 0.247, 0.25, 0.125], ["Ga", "4a", 0, 0, 0], ["Sb", "4b", 0, 0, 0.5]], "relaxed_in": "r²SCAN", "starting_structure": "a calculated one from the Open Quantum Materials Database"}, "values": {"conductivity_W_per_m_K": 19, "conductivity_by_axis_W_per_m_K": {"a": 20, "b": 20, "c": 18}, "isotopically_pure_conductivity_W_per_m_K": 19, "conductivity_in_100_nm_grains_W_per_m_K": 10, "conductivity_by_axis_within_one_100_nm_grain_W_per_m_K": {"a": 11, "b": 11, "c": 9.2}, "frequency_below_which_heat_is_carried_in_100_nm_grains_cm-1": {"50%": 89, "90%": 149}, "percent_of_heat_by_the_lowest_three_branches_in_100_nm_grains": 49, "lattice_thermal_diffusivity_mm2_per_s": 9.2, "isochoric_heat_capacity_MJ_per_m3_K": 2.08, "heat_carriers": {"median_free_path_nm": 75, "median_speed_km_per_s": 2.4, "median_lifetime_ps": 27, "percent_of_heat_capacity_that_carries_half_the_heat": 2.4}, "frequency_below_which_heat_is_carried_cm-1": {"50%": 68, "90%": 136}, "percent_of_heat_by_frequency_cm-1": {"0 to 20": 7, "20 to 40": 20, "40 to 60": 16, "60 to 80": 15, "80 to 100": 14, "100 to 120": 12, "120 to 140": 7, "140 to 160": 5, "over 160": 4}, "percent_of_heat_by_branch": {"1": 23, "2": 17, "3": 26, "4": 4, "5": 4, "6": 3, "7 to 36": 24}, "modes_that_carry_the_most_heat": [{"branch": 3, "at": "q = (1/9, 0, 0)", "equivalent_wavevectors": 4, "frequency_cm-1": 28, "speed_km_per_s": 4.5, "lifetime_ps": 190, "percent_of_heat": 3.6}, {"branch": 3, "at": "q = (1/9, 0, 1/5)", "equivalent_wavevectors": 8, "frequency_cm-1": 39, "speed_km_per_s": 4.7, "lifetime_ps": 81, "percent_of_heat": 2.7}, {"branch": 3, "at": "q = (0, 0, 1/5)", "equivalent_wavevectors": 2, "frequency_cm-1": 25, "speed_km_per_s": 4.5, "lifetime_ps": 230, "percent_of_heat": 1.9}, {"branch": 1, "at": "q = (1/9, 0, 1/5)", "equivalent_wavevectors": 8, "frequency_cm-1": 18, "speed_km_per_s": 2.2, "lifetime_ps": 250, "percent_of_heat": 1.8}, {"branch": 3, "at": "q = (1/9, 1/9, 1/5)", "equivalent_wavevectors": 8, "frequency_cm-1": 49, "speed_km_per_s": 4.7, "lifetime_ps": 51, "percent_of_heat": 1.5}, {"branch": 1, "at": "q = (1/9, 0, 0)", "equivalent_wavevectors": 4, "frequency_cm-1": 16, "speed_km_per_s": 2.6, "lifetime_ps": 240, "percent_of_heat": 1.5}, {"branch": 2, "at": "q = (1/9, 0, 0)", "equivalent_wavevectors": 4, "frequency_cm-1": 16, "speed_km_per_s": 2.6, "lifetime_ps": 240, "percent_of_heat": 1.5}, {"branch": 3, "at": "q = (2/9, 1/9, 1/5)", "equivalent_wavevectors": 16, "frequency_cm-1": 68, "speed_km_per_s": 4.4, "lifetime_ps": 31, "percent_of_heat": 1.3}], "heat_capacity_weighted_anharmonic_linewidth_percent_of_frequency": 0.26, "cubic_forces_at_classical_thermal_displacements_percent_of_harmonic": 12, "four_phonon_percent_of_heat_carrying_phonons_scattering": 4, "tunnelling_percent_of_conductivity": 1}, "ground_state": {"method": "r²SCAN", "program": "dft", "energy_above_hull_meV_per_atom": 0, "magnetic_order": "none"}, "notes_on_the_results": {"notes": ["The conductivity would be 4% higher without four-phonon scattering, and 1% lower in the relaxation-time approximation.", "Our own correction for the longest sound waves, which phono3py's mesh samples poorly, gives 9% of the conductivity.", "By the fitted force constants, the lowest optical mode at Γ is 110 cm⁻¹, moving the atoms mostly perpendicular to c, with 44% of its kinetic energy on Ir, 32% on Sb and 23% on Ta; and the lowest mode of the waves that double the cell, at the zone-boundary point q = (0, 0, 1), is 67 cm⁻¹, moving the atoms mostly perpendicular to c, with 43% of its kinetic energy on Ir, 35% on Ta and 13% on Sb. A mode can be low because its atoms are heavy, so these shares needn't show which atom is held most loosely.", "A separate calculation of its harmonic spectrum, by frozen waves, found no imaginary mode at its own wavevectors."]}, "run_times": {"this_property": ["Drawing of randomly displaced supercells: 2 s on 4 vCPUs (AMD EPYC).", "r²SCAN single point, 112 runs: from 7 s (36 atoms, 12 k-points) to 37 s (60 atoms, 16 k-points) on 16 vCPUs (AMD EPYC), summing to 35 min.", "r²SCAN single point, 10 runs (36 atoms, 9 k-points): 29 to 36 s each on 4 vCPUs (AMD EPYC), summing to 5.5 min.", "r²SCAN DFPT permittivity and Born charges with their ground state (12 atoms, 5×5×5 k-mesh, further k-points of its own for the field's response): 32 s on 16 vCPUs (AMD EPYC).", "phono3py and FourPhonon, phonon Boltzmann transport with three-phonon scattering and randomly sampled four-phonon processes, after a fit of force constants to given forces (12 atoms, 810 three-phonon q-points): 4.3 min on 16 vCPUs (AMD EPYC).", "Together these used 11 vCPU-hours."]}}